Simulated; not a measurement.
{"formula": "Sr2H3I", "space_group": "P-3m1", "property": "band gap", "method": {"name": "HSE06, without phonons or spin–orbit coupling, but for the values that name the coupling", "program": "dft", "known_error": "In our tests on 150 semiconductors to which it gave 1 to 4 eV, HSE06 missed the measured gap by 0.3 eV on average, and was up to about 1 eV too narrow in ionic ones."}, "notes": ["HSE06's band edges were sought on its k-mesh, at points where the ground state's bands lie at or near their edges, and where its own levels pointed to a narrower gap. So a place that symmetry doesn't fix is usually taken from those bands, and is only rough.", "The change that spin–orbit coupling makes to the gap is from HSE06 made self-consistent with it.", "Coordinates of k are in the reciprocal axes of the conventional cell."], "structure": {"cell": {"a": 4.237, "c": 7.672}, "sites": [["Sr", "2d", "1/3", "2/3", 0.1785], ["H", "1a", 0, 0, 0], ["H", "2d", "1/3", "2/3", 0.8568], ["I", "1b", 0, 0, 0.5]], "relaxed_in": "r²SCAN", "starting_structure": "a calculated one from the Materials Project"}, "values": {"band_gap_eV": 3.0, "gap_type": "indirect", "valence_top_at": "A", "conduction_bottom_at": "near k = (0.17, 0.17, 0.5)", "least_direct_gap_eV": 3.59, "least_direct_gap_at": "A", "band_gap_with_spin_orbit_eV": 3.0, "least_direct_gap_with_spin_orbit_eV": 3.59}, "ground_state": {"method": "r²SCAN", "program": "dft", "energy_above_hull_meV_per_atom": 2, "band_gap_eV": 2.65, "band_gap_with_spin_orbit_eV": 2.65, "magnetic_order": "none"}, "run_times": {"this_property": ["HSE06 single point with band energies, 2 runs (6 atoms): 8 s (36 k-points, bands at 2 k-points) and 9 s (81 k-points, bands at 5 k-points) on 16 vCPUs (AMD EPYC).", "HSE06+SOC single point with band energies (6 atoms, 36 k-points, bands at 2 k-points): 20 s on 16 vCPUs (AMD EPYC).", "Together these used 9.9 vCPU-minutes."]}}